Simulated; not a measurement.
{"formula": "CuSO4", "space_group": "P-1", "property": "orbital make-up of the electronic states", "method": {"name": "r²SCAN+U (U = 3 eV on Cu), with Löwdin's projections of the states", "program": "our DFT code", "known_error": "In our tests on eleven compounds of Cr to Ni, VASP's U, which acts on other orbitals than our DFT code's, gave the d states 1 to 9 points more of the valence edge, in one made the lowest empty state another band's, and moved the d states' centre up by up to 0.4 eV and the anion's p down by up to 0.6 in the five where those were compared, while another choice of orbitals often changes a share by 10 to 60% of itself."}, "notes": ["Our DFT code projects the states on free atoms' orbitals, made orthogonal by Löwdin's method, and our own script averages over energy, so counts and shares are approximate.", "A shell's centre is the mean energy of the middle 80% of its filled states, over all its element's atoms, and its marks are the means around their 10% and 90% points. Its count includes its share of the bonds, so a formally empty shell has one too.", "What a shell has below the lowest energy that is counted, as in the 2s bands of N, O and F, is left out, so its count can be short.", "Energies are from the valence-band top, and states are counted down to −12 eV. A shell may have gaps between its marks, so its centre is a mean and needn't be a level. Weight in a distant band can pull a mark far out, and the centre too.", "The U lowers the filled states of the shell that it acts on and raises the empty ones, so these figures depend on its size.", "The shares of the highest filled and the lowest empty state are means over any states that are degenerate with them. Those within 0.3 eV can differ, since a flatter band nearby can outweigh that state.", "The rest of the states lies in shells that aren't named, such as most elements' outer s, or in no orbital, as between the atoms. Most metals' empty p shells aren't projected on, so their neighbours' counts and shares take in part of that weight.", "The remaining notes are on the crystal's structure and ground state.", "In our tests on ten oxides and oxychlorides of divalent Cu, the gap in r²SCAN with a U missed measured ones by 0.4 eV on average, and was from 1.0 too narrow to 0.4 too wide.", "r²SCAN+U can choose the wrong magnetic order, or give one to a crystal that really has none."], "caution": "The crystal's structure or ground state is in some doubt; see the notes after the results.", "values": {"filled_shells": {"Cu 3d": {"electrons_per_atom": 9.2, "centre_eV": -3.44, "lower_mark_eV": -5.6, "upper_mark_eV": -1.8}, "S 3p": {"electrons_per_atom": 1.2, "centre_eV": -6.57, "lower_mark_eV": -7.8, "upper_mark_eV": -3.2}, "O 2p": {"electrons_per_atom": 4.9, "centre_eV": -3.34, "lower_mark_eV": -7.6, "upper_mark_eV": -0.7}}, "shares_within_0.3_eV_of_the_valence_band_top_percent": {"O 2p": 85, "Cu 3d": 13, "the rest": 2}, "shares_within_0.3_eV_of_the_conduction_band_bottom_percent": {"Cu 3d": 69, "O 2p": 24, "S 3p": 1, "the rest": 6}, "shares_of_the_highest_filled_state_percent": {"O 2p": 85, "Cu 3d": 14, "the rest": 2}, "shares_of_the_lowest_empty_state_percent": {"Cu 3d": 70, "O 2p": 22, "S 3p": 2, "the rest": 6}}, "structure": {"cell": {"a": 4.64, "b": 4.785, "c": 7.426, "alpha": 69.74, "beta": 84.9, "gamma": 74.58}, "sites": [["Cu", "1a", 0, 0, 0], ["Cu", "1h", 0.5, 0.5, 0.5], ["S", "2i", 0.0874, 0.3398, 0.267], ["O", "2i", 0.1591, 0.0478, 0.2224], ["O", "2i", 0.1936, 0.5734, 0.1057], ["O", "2i", 0.2385, 0.5529, 0.7111], ["O", "2i", 0.2462, 0.273, 0.4464]], "relaxed_in": "r²SCAN+U (U = 3 eV on Cu)", "starting_structure": "a calculated one from the Alexandria database"}, "ground_state": {"method": "r²SCAN+U", "program": "our DFT code", "energy_above_hull_meV_per_atom": 25, "magnetic_order": "antiferromagnetic"}, "notes_on_the_results": {"notes": ["The remaining notes are on the crystal's structure and ground state.", "The crystal lies 25 meV per atom above another structure of this formula, a measured one (COD 9009830) in space group Pnma.", "The electrons with a U may settle in several states, and this is the lowest that a search found in this cell."]}, "run_times": {"this_property": ["Our DFT code, r²SCAN+U single point with density of states (24 atoms, 96 k-points, 768-point k-mesh for the density of states, spin-polarised): 2.1 min on 16 vCPUs (AMD EPYC)."]}}